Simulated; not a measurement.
{"reaction": "[VO(H₂O)₅]²⁺ + C₆H₄O₂²⁻ ⇌ [VO(C₆H₄O₂)(H₂O)₃] + 2 H₂O", "what": "Binding of C₆H₄O₂²⁻, to give V(IV) with 1 × catecholate, at a net charge of 0", "ligand": {"name": "catecholate", "as_a_neutral_molecule": "C₆H₆O₂", "SMILES_without_its_movable_protons,_and_with_its_donors_numbered": "[O-:1]c1ccccc1[O-:2]"}, "about": "An equilibrium in water at 25 °C and infinite dilution, of the sort that decides what wet etches, cleans and polishes dissolve and keep in solution. A complex here has one central atom, and is given in its lowest form found, with whatever number of bound waters that has. Ions and ligands are crossed to fill series, so many of these species would really precipitate, polymerise or react further, or form too slowly to be seen, and none of that is considered.", "series": ["Binding of C₆H₄O₂²⁻, to give M(IV) with 1 × catecholate, at a net charge of 0", "Binding of L, with a charge of −2, to give V(IV) with 1 × L, at a net charge of 0", "Binding of C₆H₄O₂²⁻, to give V(IV) with n × catecholate, at a net charge of +2 − 2n"], "method": {"solvent": "There are two models of the water, both inside a continuum. The fuller one gives each solute 12 explicit outer waters, beyond any that are bound to its centre. The other has no outer waters. The continuum has no hydrogen bonds, and hydrates small or highly charged ions too weakly, so without outer waters a reaction that neutralises charge is often too favourable by many powers of ten.", "structures": "The learned potential OrbMol-v2, with a cheap continuum and corrections from DFT, searched the number of bound waters, the donors, the protons' places, the shape and the conformation. The lowest forms were then relaxed in B3LYP-D4 by PySCF, in C-PCM water with SMD's radii, with def2-SVP on H to F, def2-TZVP on heavier atoms (less the main groups' f functions), and diffuse functions on N, chalcogens and halogens. They were ranked by their free energy in ωB97M-V, the main method, less 8 kJ/mol for each bound water, which is our estimate of its gain from outer waters. The lowest was given outer waters, as were any close second and any likely form with one or two more bound waters, which may last only among outer ones. The lowest of those was then taken, by that method and the potential's vibrations, or by DFT's own where those were in doubt. It's used in every method. The model with no outer waters uses the form from which that cluster was begun, which needn't be its own lowest. Except under its clusters, a species is described below as it is with no outer waters.", "outer_waters": "The learned potential searched about 250 arrangements of the outer waters on that form, and B3LYP-D4 relaxed the whole of the likeliest cluster in which the solute keeps its protons and ligands. Its vibrations are from one-sided differences of DFT's forces, less the potential's estimate of their anharmonic error. A solute X has the chemical potential of X(H₂O)₁₂, less that of (H₂O)₁₂ at a twelfth of the liquid's concentration. One minimum so stands for the liquid's many arrangements. Bound waters may come off as it relaxes, which leaves more than 12 outer ones, and those further ones are subtracted at water's own chemical potential. The solute's conformation isn't searched again among the waters, so it may keep an inner hydrogen bond that they would really open. A free ligand, or an ion with only water's ligands, usually has the mean of two or three independent searches. Any CCSD(T) value with outer waters is ωB97M-V's, plus what CCSD(T) changes in the reaction without them, in which each proton is for this counted as H₃O⁺ less H₂O. There is none if a species has another form among the waters.", "free_energies": "All methods share the terms for nuclear motion: a rigid rotor with B3LYP-D4's unscaled harmonic vibrations, from differences of its forces, with Grimme's free-rotor entropy for modes under about 100 cm⁻¹. Small imaginary wavenumbers, which waters' nearly free turns often give, count as real. The terms include the spin's multiplicity and the symmetry number, which for a complex and its clusters is that of its donors on the nearest ideal polyhedron, halved if it's chiral and its ligand isn't. A linear complex has the whole molecule's, if that is larger. Other forms, conformers and orbital degeneracy aren't counted. Solutes are at 1 mol/L, and water is the pure liquid.", "energies": "Final energies are single points by PySCF, in the def2-TZVPD basis with density fitting, in SMD's continuum of water at 25 °C, with SMD18's radii for Br and I and at least 2 Å for each metal. Elements past Kr have def2's scalar-relativistic core potentials, and there is no other relativity, no spin–orbit coupling and no counterpoise correction. The second continuum is C-PCM, with 1.2 times the van der Waals radii (1.32 Å for H, and at least 2.4 Å for metals) and no surface tensions. The values in a vacuum are on the same structures. There most ions with two or more negative charges don't bind their last electrons, which only the basis holds in. Open shells are unrestricted. Several fillings of the centre's open shell were tried where its levels lie close.", "water": "With outer waters, a water molecule's chemical potential is the step from (H₂O)₁₂ to (H₂O)₁₃, by the means of about 16 searches of each. Without them, it's that of one molecule in the continuum, at 55.34 mol/L.", "properties": "Charges, spins and Wiberg's bond orders are of ωB97M-V's orbitals in SMD, in intrinsic atomic orbitals that are built on the free atoms' Hartree–Fock orbitals. The frontier levels are that calculation's too, where the lowest empty one is often a diffuse state, and the dipole is about the centre of mass.", "tests": "Of 464 species that were searched again with twice the starts, 13 came out over 14 kJ/mol lower with outer waters, which is 2.5 powers of ten in a constant, and 13 as much higher. The largest fall was 25 kJ/mol. Of 925 searches of outer waters on ions that had several, 1 ended over 25 kJ/mol above their middle one, or the lower of two. Such a stray is left out, but wouldn't be noticed in a complex with a ligand, which nearly always has only one. In 189 reactions with no outer waters, ωB97M-V/def2-QZVPPD was 2.9 kJ/mol from the main method on average (4.2% of their free energies' mean size). In 189 reactions with no outer waters, ωB97M-V by Psi4 was 0.9 kJ/mol from the main method on average (1.3% of their free energies' mean size).", "runs": "The runs below include those on rival forms, whose warnings needn't apply to the forms that are used."}, "doubts": ["Some of these results are doubtful; see the notes after them."], "results": [{"model": "with 12 outer waters", "equation": "[VO(H₂O)₅]²⁺ + C₆H₄O₂²⁻ ⇌ [VO(C₆H₄O₂)(H₂O)₃] + 2 H₂O", "known_error": "Against 553 binding constants that were measured, or follow from measured constants, ωB97M-V's values with 12 outer waters were 2.5 powers of ten off on average (50% of their mean size), with a mean error of +1.8. The other methods' average misses were: PBE0-D3(BJ) 3.3, r²SCAN-D4 2.9, CCSD(T) 2.5 (on 131). Between like-charged cases that differ only in the ion or the ligand, the 2741 changes were off by 67% of their measured mean size, and 92% of the 1754 of a power of ten or more had the right sign. Within one oxidation state, the 2708 changes were off by 67% of their measured mean size, and 92% of the 1736 of a power of ten or more had the right sign. The check of ωB97M-V, whose marks were 2 powers of ten, 50% and 85%, was missed. For the 172 with a ligand that we class, like this one, as binding by two donors, the mean error was +2.3, with a standard deviation of 1.8. For the 77 with this case's charges, the mean error was +2.1, with a standard deviation of 2.1. For the 6 with this ion, the mean error was +0.5, with a standard deviation of 1.4. For the 9 with this ligand, the mean error was +2.7, with a standard deviation of 2.2.", "scatter": "Independent searches of one solute's outer waters scatter by about 6 kJ/mol, which here is a standard deviation of about 1.3 in the value.", "log₁₀ K of binding": {"ωB97M-V": 22.6, "PBE0-D3(BJ)": 23.0, "r²SCAN-D4": 22.0}, "agreement": "The 3 methods agree in sign, and span 1.0, or 4% of ωB97M-V's value. They share the structures and the model of the water, whose errors aren't in that spread."}, {"model": "with no outer waters", "equation": "[VO(H₂O)₅]²⁺ + C₆H₄O₂²⁻ ⇌ [VO(C₆H₄O₂)(H₂O)₃] + 2 H₂O", "known_error": "Against 553 binding constants that were measured, or follow from measured constants, ωB97M-V's values with no outer waters were 9.3 powers of ten off on average (185% of their mean size), with a mean error of +9.3. The other methods' average misses were: PBE0-D3(BJ) 10.0, r²SCAN-D4 10.1, LC-ωPBE-D3(BJ) 10.4, CCSD(T) 9.1 (on 188). Between like-charged cases that differ only in the ion or the ligand, the 2741 changes were off by 121% of their measured mean size, and 93% of the 1754 of a power of ten or more had the right sign. Within one oxidation state, the 2708 changes were off by 120% of their measured mean size, and 93% of the 1736 of a power of ten or more had the right sign. The check of ωB97M-V, whose marks were 2 powers of ten, 50% and 85%, was missed. For the 172 with a ligand that we class, like this one, as binding by two donors, the mean error was +9.8, with a standard deviation of 4.6. For the 77 with this case's charges, the mean error was +10.2, with a standard deviation of 3.4. For the 6 with this ion, the mean error was +13.8, with a standard deviation of 3.5. For the 9 with this ligand, the mean error was +15.7, with a standard deviation of 6.3.", "log₁₀ K of binding": {"ωB97M-V": 40.2, "PBE0-D3(BJ)": 40.8, "r²SCAN-D4": 41.2, "LC-ωPBE-D3(BJ)": 40.6}, "agreement": "The 4 methods agree in sign, and span 1.0, or 2% of ωB97M-V's value. They share the structures and the model of the water, whose errors aren't in that spread.", "in_another_continuum": {"ωB97M-V in C-PCM": 53.4}}], "free_energy's_parts_kJ_per_mol": {"ωB97M-V energy in a vacuum": -1901.5, "ωB97M-V SMD solvation": 1682.9, "B3LYP-D4 nuclear motion, with spin and symmetry": -10.9, "total with no outer waters": -229.5, "ωB97M-V change to the model with outer waters": 100.6, "total with 12 outer waters": -129.0}, "species": [{"species": "[VO(H₂O)₅]²⁺", "spin": "doublet", "spins_tried": ["doublet"], "ωB97M-V_⟨S²⟩": 0.769, "coordination_number": 6, "shape": "octahedral", "opposite_each_other": ["H₂O and H₂O", "H₂O and H₂O", "H₂O and O"], "bonds_to_the_centre": [{"donor": "O", "B3LYP-D4_lengths_Å": [1.573], "ωB97M-V_bond_orders": [2.19]}, {"donor": "H₂O", "B3LYP-D4_lengths_Å": [2.045, 2.05, 2.056, 2.06, 2.234], "ωB97M-V_bond_orders": [0.35, 0.34, 0.34, 0.34, 0.18]}], "ωB97M-V_charges_e": {"V": 1.46, "H₂O, on average": 0.19, "O": -0.43}, "ωB97M-V_spin_on_the_centre": 1.16, "most_positive_proton": {"on": "O", "ωB97M-V_charge_e": 0.454, "B3LYP-D4_bond_length_Å": 0.973}, "ωB97M-V_levels_eV": {"highest filled": -10.952, "lowest empty": -0.241}, "ωB97M-V_dipole_D": 12.25, "ωB97M-V_SMD_solvation_energy_kJ_per_mol": -1002.0, "B3LYP-D4_zero_point_energy_kJ_per_mol": 335.9, "symmetry_number": 4, "searched": {"relaxations by the learned potential": 396, "constitutions ranked by DFT": 13, "forms that DFT began to relax": 12}, "other_forms": [{"form": "[VO(H₂O)₄]²⁺", "spin": "doublet", "shape": "square pyramidal", "donors": {"H₂O": 4, "O": 1}, "free_energy_above_it_with_no_outer_waters_kJ_per_mol": {"ωB97M-V": 27.4, "PBE0-D3(BJ)": 23.2, "r²SCAN-D4": 28.2, "LC-ωPBE-D3(BJ)": 22.7}}], "its_clusters_with_outer_waters": [{"hydrogen_bonds_given_to_the_outer_waters": 10, "hydrogen_bonds_taken_from_them": 0, "ωB97M-V_charge_on_them_e": 0.78, "B3LYP-D4_bonds_to_the_centre_Å": {"O": [1.588], "H₂O": [2.02, 2.03, 2.058, 2.071, 2.228]}, "ωB97M-V_chemical_potential_less_that_with_no_outer_waters_kJ_per_mol": -55.7}, {"hydrogen_bonds_given_to_the_outer_waters": 9, "hydrogen_bonds_taken_from_them": 1, "ωB97M-V_charge_on_them_e": 0.7, "B3LYP-D4_bonds_to_the_centre_Å": {"O": [1.583], "H₂O": [2.028, 2.031, 2.039, 2.042, 2.388]}, "ωB97M-V_chemical_potential_less_that_with_no_outer_waters_kJ_per_mol": -37.8}, {"hydrogen_bonds_given_to_the_outer_waters": 10, "hydrogen_bonds_taken_from_them": 2, "ωB97M-V_charge_on_them_e": 0.74, "B3LYP-D4_bonds_to_the_centre_Å": {"O": [1.584], "H₂O": [2.012, 2.02, 2.05, 2.074, 2.325]}, "ωB97M-V_chemical_potential_less_that_with_no_outer_waters_kJ_per_mol": -48.5}]}, {"species": "C₆H₄O₂²⁻", "spin": "singlet", "ωB97M-V_most_negative_donor's_charge_e": -0.92, "ωB97M-V_levels_eV": {"highest filled": -6.271, "lowest empty": 1.374}, "ωB97M-V_dipole_D": 12.17, "ωB97M-V_SMD_solvation_energy_kJ_per_mol": -926.7, "B3LYP-D4_zero_point_energy_kJ_per_mol": 218.0, "symmetry_number": 2, "searched": {"relaxations by the learned potential": 132, "constitutions ranked by DFT": 1, "forms that DFT began to relax": 3}, "its_clusters_with_outer_waters": [{"hydrogen_bonds_given_to_the_outer_waters": 0, "hydrogen_bonds_taken_from_them": 6, "ωB97M-V_charge_on_them_e": -0.68, "ωB97M-V_chemical_potential_less_that_with_no_outer_waters_kJ_per_mol": -67.7}, {"hydrogen_bonds_given_to_the_outer_waters": 0, "hydrogen_bonds_taken_from_them": 6, "ωB97M-V_charge_on_them_e": -0.68, "ωB97M-V_chemical_potential_less_that_with_no_outer_waters_kJ_per_mol": -67.4}, {"hydrogen_bonds_given_to_the_outer_waters": 0, "hydrogen_bonds_taken_from_them": 6, "ωB97M-V_charge_on_them_e": -0.65, "ωB97M-V_chemical_potential_less_that_with_no_outer_waters_kJ_per_mol": -65.4}]}, {"species": "[VO(C₆H₄O₂)(H₂O)₃]", "spin": "doublet", "spins_tried": ["doublet"], "ωB97M-V_⟨S²⟩": 0.763, "coordination_number": 6, "shape": "distorted octahedral", "opposite_each_other": ["H₂O and O", "H₂O and phenolic O of C₆H₄O₂", "H₂O and phenolic O of C₆H₄O₂"], "bonds_to_the_centre": [{"donor": "phenolic O of C₆H₄O₂", "B3LYP-D4_lengths_Å": [1.923, 1.926], "ωB97M-V_bond_orders": [0.58, 0.57]}, {"donor": "O", "B3LYP-D4_lengths_Å": [1.608], "ωB97M-V_bond_orders": [1.95]}, {"donor": "H₂O", "B3LYP-D4_lengths_Å": [2.111, 2.127, 2.403], "ωB97M-V_bond_orders": [0.28, 0.27, 0.12]}], "ωB97M-V_charges_e": {"V": 1.41, "C₆H₄O₂": -1.21, "H₂O, on average": 0.14, "O": -0.62}, "ωB97M-V_spin_on_the_centre": 1.11, "most_positive_proton": {"on": "O", "ωB97M-V_charge_e": 0.442, "B3LYP-D4_bond_length_Å": 0.972}, "ωB97M-V_levels_eV": {"highest filled": -7.632, "lowest empty": 0.572}, "ωB97M-V_dipole_D": 14.42, "ωB97M-V_SMD_solvation_energy_kJ_per_mol": -184.2, "B3LYP-D4_zero_point_energy_kJ_per_mol": 431.7, "symmetry_number": 1, "searched": {"relaxations by the learned potential": 176, "constitutions ranked by DFT": 28, "forms that DFT began to relax": 9}, "other_forms": [{"form": "[VO(C₆H₄O₂)(H₂O)₂]", "spin": "doublet", "shape": "square pyramidal", "donors": {"phenolic O of C₆H₄O₂": 2, "H₂O": 2, "O": 1}, "free_energy_above_it_with_no_outer_waters_kJ_per_mol": {"ωB97M-V": -4.2, "PBE0-D3(BJ)": -8.8, "r²SCAN-D4": -2.9, "LC-ωPBE-D3(BJ)": -8.6}}], "B3LYP-D4_harmonic_wavenumbers_cm⁻¹": "28 51 89 106 109 116 134 168 178 195 206 224 243 263 301 321 338 366 389 403 440 465 504 517 525 559 578 627 637 643 653 757 760 819 869 870 945 976 988 1035 1105 1144 1213 1277 1280 1373 1476 1507 1560 1579 1582 1627 1627 3170 3178 3185 3194 3733 3742 3759 3812 3815 3837", "B3LYP-D4_atoms_Å": "V 0.000 0.000 0.000; O -1.547 -1.147 0.055; C -1.999 -1.366 1.309; C -3.066 -2.205 1.636; C -3.449 -2.340 2.982; C -2.771 -1.642 3.985; C -1.697 -0.794 3.662; C -1.311 -0.657 2.328; O -0.305 0.134 1.893; H -3.589 -2.745 0.842; H -4.284 -2.997 3.240; H -3.074 -1.752 5.030; H -1.160 -0.242 4.438; O -1.721 1.663 -0.219; O 1.254 -0.987 -0.197; O 1.070 1.816 0.115; O -0.260 0.371 -2.078; H -2.565 1.317 0.114; H -1.566 2.479 0.282; H 0.938 2.340 0.922; H 0.982 2.436 -0.628; H -0.287 -0.412 -2.652; H -1.073 0.873 -2.258", "forms_compared_with_outer_waters": {"about": "Each is from its own search, and as DFT left it. Their free energies are by ωB97M-V and the learned potential's vibrations, and are unsure by about 10 kJ/mol. ", "forms": [{"form": "[VO(C₆H₄O₂)(H₂O)₃]", "spin": "doublet", "shape": "octahedral", "donors": {"phenolic O of C₆H₄O₂": 2, "H₂O": 3, "O": 1}, "free_energy_kJ_per_mol": 0}, {"form": "[VO(C₆H₄O₂)(H₂O)₂]", "spin": "doublet", "shape": "square pyramidal", "donors": {"phenolic O of C₆H₄O₂": 2, "H₂O": 2, "O": 1}, "free_energy_kJ_per_mol": 1}]}, "its_clusters_with_outer_waters": [{"hydrogen_bonds_given_to_the_outer_waters": 6, "hydrogen_bonds_taken_from_them": 5, "ωB97M-V_charge_on_them_e": 0.15, "B3LYP-D4_bonds_to_the_centre_Å": {"phenolic O of C₆H₄O₂": [1.954, 1.97], "O": [1.604], "H₂O": [2.062, 2.113, 2.366]}, "ωB97M-V_chemical_potential_less_that_with_no_outer_waters_kJ_per_mol": -31.6}], "the_first_cluster's_B3LYP-D4_atoms_Å": "V 0.000 0.000 0.000; O -1.815 -0.765 0.001; C -2.212 -1.156 1.236; C -3.401 -1.839 1.495; C -3.733 -2.163 2.821; C -2.882 -1.803 3.870; C -1.683 -1.117 3.613; C -1.343 -0.797 2.295; O -0.231 -0.116 1.937; H -4.059 -2.106 0.665; H -4.664 -2.698 3.028; H -3.146 -2.055 4.900; H -1.013 -0.832 4.426; O -1.216 2.017 0.229; O 0.883 -1.289 -0.363; O 1.568 1.325 0.194; O -0.209 0.586 -2.019; H -1.926 1.912 0.909; H -0.708 2.817 0.520; H 1.785 1.887 0.987; H 1.795 1.842 -0.620; H -0.238 -0.195 -2.651; H -0.981 1.165 -2.239; O -2.305 2.302 -2.206; H -2.254 3.161 -2.653; H -1.998 2.441 -1.274; O -1.667 3.726 3.371; H -2.103 4.275 4.040; H -2.368 3.146 2.988; O 2.142 2.911 2.257; H 3.048 2.958 2.596; H 1.574 2.514 2.977; O -3.931 0.221 -1.376; H -3.150 -0.146 -0.885; H -3.556 0.994 -1.848; O 1.921 2.370 -2.271; H 1.152 1.782 -2.439; H 1.584 3.269 -2.408; O 0.331 1.782 3.833; H -0.389 2.445 3.763; H 0.114 1.092 3.157; O -0.297 -1.551 -3.561; H -0.742 -1.399 -4.409; H -0.940 -2.083 -3.016; O -0.043 4.300 1.181; H -0.614 4.273 1.981; H 0.833 4.008 1.508; O -2.000 -2.795 -1.875; H -1.919 -2.108 -1.172; H -2.896 -2.639 -2.251; O -5.378 1.269 0.690; H -4.915 0.895 -0.104; H -5.866 2.039 0.362; O -3.183 1.828 2.161; H -3.011 1.001 2.638; H -4.034 1.677 1.669; O -4.524 -2.027 -2.817; H -4.531 -1.840 -3.768; H -4.381 -1.150 -2.381"}], "notes_on_the_results": {"doubts": ["[VO(H₂O)₅]²⁺: In a cluster with outer waters: It has an imaginary wavenumber of 115i cm⁻¹, which was counted as real, so it may not be a minimum."]}, "run_times": ["a search by a learned potential (OrbMol-v2, with a cheap continuum), with single points by B3LYP-D4 in C-PCM water in PySCF, 4 runs (3 to 20 atoms): 18 to 168 s each on 8 vCPUs (AMD EPYC, Intel Xeon).", "relaxation of the likeliest forms by B3LYP-D4 in C-PCM water, in PySCF, 3 runs (17 atoms): 170 to 589 s each on 8 vCPUs (AMD EPYC).", "a search by a learned potential (OrbMol-v2, with a cheap continuum), with single points and forces by B3LYP-D4 in C-PCM water in PySCF, 2 runs (17 to 26 atoms): 227 to 2,866 s each on 8 vCPUs (AMD EPYC, Intel Xeon).", "relaxation of the likeliest forms by B3LYP-D4 in C-PCM water, in PySCF, 2 runs (3 to 12 atoms): 17 to 85 s each on 4 vCPUs (AMD EPYC).", "vibrations by B3LYP-D4 in C-PCM water, in PySCF, 2 runs (3 to 12 atoms): 5 to 221 s each on 4 vCPUs (AMD EPYC).", "def2-TZVPD single points in PySCF, in four functionals in SMD water, and in ωB97M-V also in C-PCM and a vacuum, 10 runs (3 to 23 atoms): 11 to 1,889 s each on 4 vCPUs (AMD EPYC).", "vibrations by B3LYP-D4 in C-PCM water, in PySCF, 5 runs (14 to 23 atoms): 173 to 1,256 s each on 16 vCPUs (AMD EPYC, Intel Xeon).", "a search of outer waters by a learned potential (OrbMol-v2, with a cheap continuum), 8 runs (48 to 59 atoms): 815 to 1,381 s each on 32 vCPUs (AMD EPYC, Intel Xeon).", "relaxation with outer waters by B3LYP-D4 in C-PCM water, in PySCF, 6 runs (48 to 53 atoms): 545 to 2,000 s each on 16 vCPUs (AMD EPYC, Intel Xeon).", "vibrations with outer waters by B3LYP-D4 in C-PCM water, in PySCF, 19 runs (48 to 59 atoms): 985 to 3,459 s each on 32 vCPUs (AMD EPYC, Intel Xeon).", "def2-TZVPD single points in PySCF, in three functionals in SMD water, 6 runs (48 to 53 atoms): 778 to 1,956 s each on 16 vCPUs (AMD EPYC, Intel Xeon).", "relaxation of the likeliest forms by B3LYP-D4 in C-PCM water, in PySCF (26 atoms): 1,337 s on 16 vCPUs (Intel Xeon).", "def2-TZVPD single points in PySCF, in four functionals in SMD water, and in ωB97M-V also in C-PCM and a vacuum (26 atoms): 1,299 s on 8 vCPUs (Intel Xeon).", "relaxation with outer waters by B3LYP-D4 in C-PCM water, in PySCF, 2 runs (56 to 59 atoms): 1,222 to 1,446 s each on 32 vCPUs (AMD EPYC, Intel Xeon).", "def2-TZVPD single points in PySCF, in three functionals in SMD water, 2 runs (56 to 59 atoms): 1,514 to 1,645 s each on 32 vCPUs (AMD EPYC, Intel Xeon)."]}